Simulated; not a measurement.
{"formula": "HfTaSi", "space_group": "I4/mmm", "property": "Bader charges", "method": {"name": "r²SCAN, with Bader's analysis of the density", "program": "our DFT code", "known_error": "In our tests on over 100 crystals, our DFT code's and VASP's mean charges of an element differed by 0.01 e in the median, and by about 0.3 e at most, in perchlorates, where our DFT code's match a calculation with all the electrons."}, "notes": ["A Bader charge is not an oxidation state: in a salt it's usually smaller, and in an alloy it also counts how the atoms share the space.", "Our own script averages the atoms' charges, and gives any maximum of the density on a bond between two like atoms of a non-metal or metalloid to those atoms.", "Electrons between the atoms, as in an electride, count as an atom's unless the density has a maximum there.", "The values leave out spin–orbit coupling."], "caution": "The crystal's structure or ground state is in some doubt; see the notes after the results.", "structure": {"cell": {"a": 3.821, "c": 14.558}, "sites": [["Hf", "4e", 0, 0, 0.1776], ["Ta", "4c", 0, 0.5, 0], ["Si", "4e", 0, 0, 0.3662]], "relaxed_in": "r²SCAN", "starting_structure": "a calculated one, made by putting other elements into a structure from the Materials Project or the Crystallography Open Database and relaxing it with the learned potential PET-OMat"}, "values": {"mean_charges_e": {"Hf": 1.41, "Ta": 0.37, "Si": -1.78}, "mean_basin_volumes_Å3": {"Hf": 15.3, "Ta": 16.2, "Si": 21.6}}, "ground_state": {"method": "r²SCAN", "program": "our DFT code", "energy_above_hull_meV_per_atom": 41, "magnetic_order": "none"}, "notes_on_the_results": {"notes": ["The remaining notes are on the crystal's structure and ground state.", "The crystal lies 41 meV per atom above another structure of this formula, one from OQMD in space group Pnma."]}, "run_times": {"this_property": ["Our DFT code, r²SCAN single point with Bader charges (6 atoms, 800 k-points): 21 s on 4 vCPUs (AMD EPYC)."]}}